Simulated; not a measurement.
{"formula": "Ca2ZnMoO6", "space_group": "P2_1/c", "property": "Seebeck coefficient against doping and temperature", "of": {"carriers": "electrons"}, "method": {"name": "Boltzmann equation at a constant relaxation time, on HSE06's bands with spin–orbit coupling, as our own script fitted them to its levels and r²SCAN's", "program": "The DFT code and BoltzTraP2 26.3.1", "known_error": "In our only tests with gaps over 1 eV in r²SCAN, on three oxides and TiCoSb, whose gaps reach 2.2 eV, it fell short of all 14 measured coefficients, typically by a third."}, "notes": ["BoltzTraP2 interpolated the bands from 301 k-points that symmetry leaves distinct, and misses further points near the edges by about 2 meV.", "Each mass is that of one parabolic band with as many electrons and the same conductivity or Seebeck coefficient.", "The values without an axis are for grains of all orientations side by side. In so low a symmetry the axes are the conductivity's principal ones, which are found anew at each doping and temperature.", "While one sign of carrier conducts, the coefficient depends on how the relaxation time changes with energy, and not on its length. The second set of values has scattering in proportion to the density of states, which in doped crystals missed measurements by more, nearly always falling short, and sometimes had the wrong sign.", "Doping only moves the Fermi level in the static crystal's bands, which is crude at 10²¹ per cm³. Phonon drag and polarons are left out, and whether the crystal can be so doped or so heated isn't calculated.", "The remaining notes are on the crystal's structure and ground state.", "The gap in r²SCAN is typically 20 to 30% too narrow, by our tests."], "caution": "Some of these results are doubtful; see the notes after them.", "values": {"net_doping_per_cm3": [1e+18, 1e+19, 1e+20, 1e+21], "seebeck_coefficient_microvolt_per_K": {"300 K": [-642, -445, -256, -113], "600 K": [-770, -572, -375, -192], "900 K": [-829, -630, -432, -239]}, "seebeck_coefficient_with_scattering_by_density_of_states_microvolt_per_K": {"300 K": [-546, -348, -162, -12], "600 K": [-673, -474, -278, -94], "900 K": [-744, -545, -348, -156]}, "seebeck_coefficient_by_axis_microvolt_per_K": {"best conducting": {"300 K": [-639, -442, -253, -108], "600 K": [-766, -567, -371, -188], "900 K": [-826, -628, -430, -237]}, "second": {"300 K": [-646, -449, -261, -122], "600 K": [-776, -578, -382, -197], "900 K": [-832, -634, -436, -242]}, "third": {"300 K": [-644, -447, -258, -113], "600 K": [-770, -572, -376, -192], "900 K": [-829, -631, -433, -240]}}, "conductivity_over_relaxation_time_1e18_per_ohm_m_s": {"300 K": [0.011, 0.11, 1.0, 7.0], "600 K": [0.0053, 0.052, 0.51, 4.3], "900 K": [0.0033, 0.033, 0.32, 2.9]}, "conductivity_over_relaxation_time_by_axis_1e18_per_ohm_m_s": {"best conducting": {"300 K": [0.015, 0.15, 1.4, 9.7], "600 K": [0.0072, 0.072, 0.71, 5.8], "900 K": [0.0044, 0.044, 0.44, 3.9]}, "second": {"300 K": [0.0095, 0.094, 0.9, 6.5], "600 K": [0.0049, 0.049, 0.48, 4.1], "900 K": [0.0031, 0.031, 0.31, 2.8]}, "third": {"300 K": [0.0074, 0.073, 0.7, 4.8], "600 K": [0.0037, 0.036, 0.36, 3.0], "900 K": [0.0023, 0.023, 0.22, 2.0]}}, "fermi_level_above_the_conduction_band_bottom_eV": {"300 K": [-0.12, -0.06, 0.0, 0.08], "600 K": [-0.34, -0.22, -0.1, 0.03], "900 K": [-0.58, -0.41, -0.23, -0.04]}, "conductivity_mass_in_electron_masses": {"300 K": [2.6, 2.7, 2.8, 4.0], "600 K": [5.4, 5.4, 5.5, 6.6], "900 K": [8.7, 8.7, 8.8, 9.6]}, "seebeck_mass_in_electron_masses": {"300 K": [3.2, 3.2, 3.3, 4.2], "600 K": [4.3, 4.3, 4.3, 4.5], "900 K": [4.5, 4.5, 4.5, 4.5]}, "highest_power_factor_over_relaxation_time_1e10_W_per_m_K2_s": {"300 K": 9.2, "600 K": 16, "900 K": 17}, "doping_at_that_power_factor_per_cm3": {"300 K": 6e+20, "600 K": 1e+21, "900 K": 1e+21}, "seebeck_coefficient_at_that_power_factor_microvolt_per_K": {"300 K": -136, "600 K": -192, "900 K": -239}, "gap_of_these_bands_eV": 3.74}, "structure": {"cell": {"a": 5.393, "b": 5.59, "c": 9.36, "beta": 124.9}, "sites": [["Ca", "4e", 0.2341, 0.0569, 0.7476], ["Zn", "2a", 0, 0, 0], ["Mo", "2d", 0.5, 0, 0.5], ["O", "4e", 0.1667, 0.1906, 0.4546], ["O", "4e", 0.2618, 0.716, 0.4483], ["O", "4e", 0.3533, 0.03, 0.2599]], "relaxed_in": "r²SCAN", "starting_structure": "a calculated one from the Alexandria database"}, "ground_state": {"method": "r²SCAN", "program": "dft", "energy_above_hull_meV_per_atom": 33, "magnetic_order": "none"}, "notes_on_the_results": {"notes": ["The bands are r²SCAN's, corrected by a fit to HSE06's own levels at 38 k-points. Near the edges the fit misses a point that is left out of it by about 4 meV, on average.", "The bands have a gap of 3.74 eV, against a gap of 2.64 eV in r²SCAN with spin–orbit coupling.", "Within 0.3 eV of their bottom, the conduction bands have minima at Γ (one valley), at the zone-boundary point k = (0.5, 0, 0) (one valley, 0.03 eV higher), at the zone-boundary point k = (0.5, 0.5, −0.5) (one valley, shared by 2 bands, 0.10 eV higher), at the zone-boundary point k = (0.5, 0, 0) (one valley, 0.14 eV higher) and further off at other points. Here k is in the reciprocal axes of the conventional cell. Valleys with a barrier of under 15 meV between them count as one.", "The highest power factor is sought among the dopings of 10¹⁷ to 10²¹ per cm³ that give the coefficient the carriers' own sign, and leave the Fermi level within 0.5 eV of the gap. At 600 and 900 K it is still rising at one of those limits."]}, "run_times": {"this_property": ["r²SCAN+SOC single point with band energies, 7 runs (20 atoms, 36 k-points): from 12 s (bands at 12 k-points) to 1.9 min (bands at 90 k-points) on 16 vCPUs, summing to 4.2 min.", "Gaussian-process model of a hybrid's correction to the bands, 3 runs: 3 s each on 4 vCPUs (Intel Xeon), summing to 9 s.", "HSE06+SOC single point with band energies, 3 runs (20 atoms, 18 k-points, light settings): from 72 s (bands at 9 k-points) to 1.9 min (bands at 12 k-points) on 16 vCPUs (AMD EPYC), summing to 4.5 min.", "BoltzTraP2, band interpolation and Boltzmann transport (20 atoms, 20 bands, 301 irreducible k-points): 7 s on 4 vCPUs (Intel Xeon).", "BoltzTraP2, band interpolation and search for valleys (20 atoms, 20 bands, 301 irreducible k-points): 3 s on 4 vCPUs (Intel Xeon).", "Together these used 2.3 vCPU-hours."]}}